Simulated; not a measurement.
{"formula": "TiCuSn", "space_group": "I4/mmm", "property": "Bader charges", "method": {"name": "r²SCAN, with Bader's analysis of the density", "program": "our DFT code", "known_error": "In our tests on over 100 crystals, our DFT code's and VASP's mean charges of an element differed by 0.01 e in the median, and by about 0.3 e at most, in perchlorates, where our DFT code's match a calculation with all the electrons."}, "notes": ["A Bader charge is not an oxidation state: in a salt it's usually smaller, and in an alloy it also counts how the atoms share the space.", "Our own script averages the atoms' charges, and gives any maximum of the density on a bond between two like atoms of a non-metal or metalloid to those atoms.", "Electrons between the atoms, as in an electride, count as an atom's unless the density has a maximum there.", "The values leave out spin–orbit coupling."], "structure": {"cell": {"a": 3.897, "c": 13.628}, "sites": [["Ti", "4e", 0, 0, 0.16], ["Cu", "4c", 0, 0.5, 0], ["Sn", "4e", 0, 0, 0.3649]], "relaxed_in": "r²SCAN", "starting_structure": "a guess, made by putting other elements into a known structure and scaling its cell"}, "values": {"mean_charges_e": {"Ti": 1.24, "Cu": -0.36, "Sn": -0.89}, "mean_basin_volumes_Å3": {"Ti": 12.1, "Cu": 14.5, "Sn": 25.2}}, "ground_state": {"method": "r²SCAN", "program": "our DFT code", "energy_above_hull_meV_per_atom": 71, "magnetic_order": "none"}, "notes_on_the_results": {"notes": ["The remaining notes are on the crystal's structure and ground state.", "Another structure of this formula, one from the Materials Project in space group P6_3mc, lies 62 meV per atom below the crystal."]}, "run_times": {"this_property": ["Our DFT code, r²SCAN single point with Bader charges (6 atoms, 972 k-points): 24 s on 4 vCPUs (Intel Xeon)."]}}